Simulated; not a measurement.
{"formula": "Ca2Pt6Si3", "space_group": "P-62m", "property": "plasma frequency and Fermi velocity", "method": {"name": "r²SCAN", "program": "The DFT code and BoltzTraP2 26.3.1", "known_error": "In our tests on 28 metals, its plasma frequencies missed the measured ones by 13% in the median and were mostly too high, most of all in the magnets Fe and FeSn, at 1.7 and 2.6 times the measured."}, "notes": ["BoltzTraP2 interpolated the bands from 1495 irreducible k-points. The sums over the Fermi surface are at 300 K, without spin–orbit coupling. The plasma frequency is Drude's, unscreened. All electrons are taken to have one mean free path λ, which isn't calculated. Correlations that make electrons heavier are left out."], "values": {"plasma_frequency_eV": 3.38, "rms_fermi_velocity_1e5_m_per_s": 4.73, "resistivity_times_mean_free_path_1e-16_ohm_m2": 21.6, "lowest_plasma_frequency_eV": 2.87, "highest_plasma_frequency_eV": 4.22, "resistivity_times_mean_free_path_along_best_axis_1e-16_ohm_m2": 14.4, "resistivity_times_mean_free_path_along_worst_axis_1e-16_ohm_m2": 28.8}, "structure": {"cell": {"a": 7.314, "c": 4.167}, "sites": [["Ca", "2c", "1/3", "2/3", 0], ["Pt", "3f", 0.2169, 0, 0], ["Pt", "3g", 0.6896, 0, 0.5], ["Si", "3g", 0.3708, 0, 0.5]], "relaxed_in": "r²SCAN", "starting_structure": "a calculated one from the Alexandria database"}, "ground_state": {"method": "r²SCAN", "program": "dft", "energy_above_hull_meV_per_atom": 71, "magnetic_order": "none"}, "notes_on_the_results": {"notes": ["The plasma frequency is 2.87 eV in the ab plane and 4.22 along c, with a root mean square of 3.38. On their own k-mesh, these sums have 0.34 states per eV and atom at the Fermi level.", "The resistivity times λ is 28.8 × 10⁻¹⁶ Ω m² in the ab plane and 14.4 along c, with a harmonic mean of 21.6."]}, "run_times": {"this_property": ["r²SCAN single point with band energies (11 atoms, 270 k-points, bands at 48 k-points): 32 s on 4 vCPUs (AMD EPYC).", "r²SCAN single point with band energies, 9 runs (11 atoms, 270 k-points): from 14 s (bands at 108 k-points) to 64 s (bands at 320 k-points) on 16 vCPUs, summing to 4.8 min.", "BoltzTraP2, band interpolation and Boltzmann transport, 5 runs (11 atoms, 5 bands): from 4 s (48 irreducible k-points) to 19 s (1,495 irreducible k-points) on 4 vCPUs (Intel Xeon), summing to 38 s.", "Together these used 82 vCPU-minutes."]}}